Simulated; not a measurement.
{"formula": "Sr3ZnPtO6", "space_group": "R-3c", "property": "point defect", "of": {"defect": "Pt on Zn's site"}, "method": {"name": "DD-RSH-CAM supercell at one k-point, with the atoms held where r²SCAN left them after a search in PBEsol, and corrected for its size", "program": "VASP 6.6.1, with our DFT code for the band gap and the permittivities, and pydefect 0.10.1 for the correction"}, "notes": ["Charges from +4 to −2 were calculated, in a supercell of 66 atoms whose images lie 9.6 Å apart. There, at one mean-value k-point, away from Γ, VASP relaxed 24 defect structures with PBEsol, and then, with r²SCAN, the best at each charge that the defect held. A relaxation stops, often at its first step in the second functional, once it is predicted to gain under 4 meV more in the first or 8 meV in the second, and that gain is counted. One that runs out of steps may have up to 50 meV left. The size correction (after Kumagai and Oba) uses a static permittivity of 12.9 to 13.5 by axis.", "VASP then ran DD-RSH-CAM on five of the defect's structures and on the perfect cell, with the atoms held. Those are the states that were stable in r²SCAN or might become so, with any other spin that lay lowest in PBEsol but that neither of the two could hold, and the hybrid hasn't tested any other charge. The valence-band top is the perfect cell's highest level, moved by r²SCAN's step from its k-point to the true top, and the gap of 5.7 eV is DD-RSH-CAM's by our DFT code. These values leave out spin–orbit coupling, which narrows the ground state's gap by 0.07 eV. DD-RSH-CAM's share of exact exchange falls from 100% at short range to 23% at long range, which is the inverse of the crystal's electronic permittivity, and is half way between at 0.3 Å. Where a band edge is made of d levels whose shell isn't full, DD-RSH-CAM's gap can be far too wide: by 1 to 3 eV in the monoxides from MnO to NiO (Liu et al., 2020, J. Phys.: Condens. Matter 32, 015502). In our tests it is 0.7 eV too wide in TiO₂, whose shell is empty, and in LiCoO₂, whose cobalt has no moment, it is 6.5 eV where HSE06 gives 4.2.", "Where Pt has a partly filled d or f shell, its levels are less sure, since its structures and spins come from semilocal functionals, and a hybrid too can misplace such a shell.", "Each charge's spin was chosen at a k-point that splits degenerate levels, and in PBEsol unless another came close there, so a higher one may be the true one. Only the nearest neighbours are listed, so longer bonds may be left out.", "The remaining notes are on the crystal's structure and ground state.", "In our tests on compounds of Rh, Ir, Pd, Pt or Au with oxygen or a halogen, the gap in r²SCAN was typically 30 to 50% narrower than HSE06's, which may itself be too wide."], "caution": "Some of these results are doubtful; see the notes after them.", "structure": {"cell": {"a": 9.602, "c": 11.245}, "sites": [["Sr", "18e", 0.3644, 0, 0.25], ["Zn", "6a", 0, 0, 0.25], ["Pt", "6b", 0, 0, 0], ["O", "36f", 0.0202, 0.1727, 0.3861]], "relaxed_in": "r²SCAN", "starting_structure": "a measured one from the Crystallography Open Database"}, "values": {"host_band_gap_eV": 5.67, "stable_charges": [2, 0, -1, -2], "transition_levels": [{"charges": "+2/0", "above_valence_band_eV": 1.29, "below_conduction_band_eV": 4.38}, {"charges": "0/-1", "above_valence_band_eV": 4.1, "below_conduction_band_eV": 1.57}, {"charges": "-1/-2", "above_valence_band_eV": 4.89, "below_conduction_band_eV": 0.78}]}, "ground_state": {"method": "r²SCAN", "program": "our DFT code", "energy_above_hull_meV_per_atom": 0, "magnetic_order": "none"}, "notes_on_the_results": {"notes": ["As the Fermi level rises through the gap, the defect's charge goes from +2 to 0, then −1, then −2. (+2/0) lies 1.29 eV above the valence-band top and 4.38 eV below the conduction-band bottom. It takes more than one electron at once (negative U), and there the charge +1 lies 0.22 eV higher. (0/−1) lies 4.10 eV above the valence-band top and 1.57 eV below the conduction-band bottom. (−1/−2) lies 4.89 eV above the valence-band top and 0.78 eV below the conduction-band bottom.", "Counting from the valence-band top, the study from r²SCAN's energies, in HSE06's gap of 4.4 eV, has (+2/+1) at 0.53 eV; (+1/0) at 0.85 eV; (0/−1) at 3.31 eV; (−1/−2) at 3.68 eV. That puts (+2/+1) 3.86 eV, (+1/0) 3.54 eV, (0/−1) 1.08 eV and (−1/−2) 0.72 eV below HSE06's conduction-band bottom.", "At a charge of +2, it has 6 O at 2.09 Å, where Zn had 6 O at 2.19 Å. At a charge of 0, it has 4 O at 2.06 Å, where Zn had 6 O at 2.19 Å (of which 2 O are now 3.03 Å away), and lies 0.8 Å off the site. At a charge of −1, with one unpaired electron and 57% of the atoms' spin on one Pt, it has 4 O at 2.04 to 2.08 Å, where Zn had 6 O at 2.19 Å (of which 2 O are now 3.04 to 3.09 Å away), and lies 0.8 Å off the site. At a charge of −2, it has 2 O at 2.04 Å, where Zn had 6 O at 2.19 Å (of which 4 O are now 2.69 to 3.20 Å away), and lies 1.0 Å off the site.", "At a charge of +1, DD-RSH-CAM leaves a force of 1.2 eV/Å, net of any in the perfect cell, on an atom of a localised state that misses being stable by 0.22 eV, so that state might gain up to some tenths of an eV by relaxing.", "In the study in r²SCAN, the last electron at a charge of −1 and −2 is bound hardly more deeply, if at all, than one that traps itself in the perfect crystal, which gains 1.25 eV with its self-interaction avoided. So it may belong or pass to the host, and those charges may not be stable."], "on_the_method": {"known_error": "This sort of defect wasn't checked systematically, but donors' levels deeper than 0.1 eV were 0.4 eV from measured ones on average, and anion vacancies' 0.2 eV."}}, "run_times": {"this_property": ["Our DFT code, r²SCAN DFPT permittivity and Born charges with their ground state (22 atoms, 32 k-points, further k-points of its own for the field's response): 13 s on 16 vCPUs (AMD EPYC).", "Our DFT code, RPA@r²SCAN dielectric matrix at one q-point with its ground state (22 atoms, 4 k-points, 1,248 empty bands, 150 eV screening cutoff): 49 s on 16 vCPUs (Intel Xeon).", "Our DFT code, DD-RSH-CAM single point (22 atoms, 3×3×3 k-mesh): 56 s on 16 vCPUs (Intel Xeon).", "Our DFT code, DD-RSH-CAM's screened stand-in single point with band energies (22 atoms, 3×3×3 k-mesh, bands at 2 k-points): 65 s on 16 vCPUs (Intel Xeon).", "Our DFT code, r²SCAN single point (22 atoms, 32 k-points): 11 s on 4 vCPUs (Intel Xeon).", "Our DFT code, HSE06 single point with band energies (22 atoms, 3×3×3 k-mesh, bands at 2 k-points): 35 s on 16 vCPUs (AMD EPYC).", "Our DFT code, r²SCAN single point with band energies (22 atoms, 80 k-points, bands at 4 k-points): 19 s on 4 vCPUs (Intel Xeon).", "Our DFT code, r²SCAN DFPT Γ-point phonons, permittivity and Born charges with their ground state (22 atoms, 32 k-points, further k-points of its own for the field's response): 57 s on 16 vCPUs (Intel Xeon).", "pydefect, finite-size charge corrections, 27 runs: 1 to 3 s each on 4 vCPUs (AMD EPYC), summing to 67 s.", "Its runs, timed or not, include those on the perfect crystal, and the semilocal search for the defect's structures."]}}